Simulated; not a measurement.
{"material": "amorphous SiO₂/largely crystalline HfO₂ with an oxide layer of 75% Y and 25% Lu", "family": "dipole layers between amorphous silica and largely crystalline hafnia", "design": {"dopant": "Y", "codopant": "Lu", "share": 25}, "added_cations_1e14_per_cm2": {"Lu": 1.81, "Y": 5.44}, "method": "Learned potentials made this structure. NEP89 quenched the two films, and PET-MAD relaxed them, and then, with every mass set to 25 u, melted the middle of the stack at 5000 K, held it at 3200 K for 4.5 ps, cooled it to 1400 K in 9 ps and then to 100 K, and relaxed it. r²SCAN at 500 eV (PAW, Γ point, dipole correction) then relaxed it for up to 12 steps, towards 0.12 eV/Å. Atoms tagged 0 stayed where the potentials put them, and those tagged 2 moved as one body. The undoped stacks' and crystalline oxides' values were calculated beforehand in the DFT code, with the same PAW files. A threshold shift is the vacuum step of a blank, which is the same stack with a layer of HfO₂, less this stack's.", "check_against_measurements": "This method missed its check: for six elements, differences between mean shifts were 0.32 V off, where 0.25 was allowed and predicting no change gives 0.44. That supports a large change's direction, and not its size. The other quantities are unchecked. No measured shift was compared for Lu. Measured with Y alone, in other stacks: −0.14 V for 0.1 nm of its oxide, and −0.22 V for 0.7 nm (Zheng et al., IEEE Transactions on Electron Devices, 2022).", "limits": "There is no silicon channel, gate metal or fixed charge, and the layer was put at the interface by hand. The potentials have no explicit long-range electrostatics. PET-MAD's energies favour large dipoles more than r²SCAN's do, so it probably exaggerates differences between layers. The slab's free faces can set its gap. The melt's height is fixed by an assumed volume for each oxide, which the added thickness mostly repeats.", "note": "This is one small glass. Its step scatters from glass to glass by 0.6 to 1.2 V, depending on the layer, so only the mean of many is a prediction. A state's shares are as the DFT code divides it among the atoms, and another division would give other shares.", "zero_of_the_shifts": "The blank only adds HfO₂ to HfO₂, which should shift nothing, yet its vacuum step lies 0.26 ± 0.05 V from that of the stack with no layer, for an unknown cause. So the zero of these shifts is unsure by about that much, and those from the blank were mostly more negative than the measured ones.", "threshold_shift_of_all_cells_V": {"mean": -0.288, "standard_error": 0.077, "cells": 128, "mean_from_the_stack_with_no_layer": -0.024}, "r2SCAN": {"vacuum_step_hafnia_less_silica_eV": -2.195, "slab_gap_eV": 3.759, "highest_filled_state_shares": {"O": 0.91, "Si": 0.03, "Hf": 0.0, "Y": 0.01, "Lu": 0.05}, "lowest_empty_state_shares": {"O": 0.4, "Si": 0.0, "Hf": 0.59, "Y": 0.0, "Lu": 0.0}, "threshold_shift_V": 0.587, "largest_force_left_eV_per_angstrom": 0.075, "dopants": {"Lu": {"effective_coordination_number": 5.96, "oxygen_bond_angstrom": 2.24, "share_of_its_oxygens_on_Si": 0.55, "share_of_its_oxygens_on_Hf": 0.36}, "Y": {"effective_coordination_number": 5.29, "oxygen_bond_angstrom": 2.26, "share_of_its_oxygens_on_Si": 0.44, "share_of_its_oxygens_on_Hf": 0.64}}, "Si_O_Si_bridges": 41, "oxygens_on_one_Si": 14, "O_O_bonds": 0}, "structure_from_the_learned_potentials": {"cell_angstrom": [10.5, 10.5, 29.0], "elements": "O O O Si O Si O Si O O O Si Si O Si O Si O O Si O O O Si Si O O O Si Si O Si O Si O Si O Si O Si O O Si O Si O O O O Si O O O O O O O O O O Si O Si O Si O O O O O Si O Hf Hf O Hf O O O O O O Hf O Hf Hf O Hf O Hf O O O O O Hf Hf Hf O O Hf O Hf O O O O Hf Hf O O O Hf O O O Hf O O Hf O O O Hf O O O O O O Hf O Hf O O O Hf O O Hf O O Hf O O O Y Y O O O O Y O Y O Lu O Y O O Lu Y O", "tags": "11101001101000111110100100000011100101010110010010110101001111001000111022211212212212111122111211121212112121212212112221222121211121221212122111111111111111111111", "positions_angstrom": [[2.566, 5.669, 9.782], [6.133, 3.322, 10.985], [3.629, 10.464, 9.121], [3.048, 6.274, 8.391], [6.307, 9.059, 12.289], [3.704, 4.766, 5.926], [3.866, 1.414, 7.436], [5.482, 2.03, 11.734], [1.627, 9.622, 12.867], [5.513, 8.206, 5.311], [5.952, 5.936, 9.875], [8.765, 9.824, 6.244], [5.03, 0.634, 8.253], [2.208, 0.648, 5.487], [3.749, 5.602, 16.545], [4.702, 9.347, 14.332], [5.653, 7.253, 8.968], [1.728, 4.734, 12.081], [8.995, 1.727, 9.562], [8.962, 6.721, 6.435], [4.932, 4.498, 16.83], [8.94, 5.704, 7.715], [10.147, 10.12, 5.399], [2.655, 5.885, 11.366], [7.987, 1.631, 8.23], [7.657, 6.452, 5.464], [0.04, 3.918, 8.872], [5.44, 9.821, 7.362], [5.764, 9.775, 5.754], [8.961, 4.293, 8.511], [3.837, 9.378, 11.568], [6.066, 8.57, 13.824], [1.18, 1.397, 9.168], [3.611, 1.467, 5.836], [2.461, 5.691, 5.323], [5.417, 9.525, 11.05], [8.666, 0.412, 7.434], [6.618, 5.536, 13.742], [1.766, 6.825, 7.57], [1.935, 10.45, 8.891], [6.324, 6.992, 7.508], [8.116, 4.517, 9.868], [0.618, 3.615, 12.583], [6.371, 1.542, 8.303], [6.106, 6.777, 5.903], [7.181, 5.439, 12.196], [8.414, 3.063, 7.581], [5.112, 5.533, 5.5], [2.01, 7.353, 11.68], [1.471, 6.856, 5.961], [5.958, 8.636, 9.799], [1.557, 9.456, 10.139], [4.819, 0.511, 5.159], [5.956, 1.55, 13.224], [8.879, 8.308, 6.84], [1.537, 2.642, 13.547], [3.632, 4.993, 7.546], [3.628, 3.132, 5.513], [4.055, 5.63, 12.041], [0.185, 2.743, 11.283], [2.232, 8.928, 11.509], [5.844, 6.964, 13.896], [1.202, 9.896, 5.906], [1.726, 8.403, 5.426], [6.791, 4.818, 10.761], [1.096, 9.805, 7.51], [4.09, 7.516, 8.589], [7.354, 10.024, 5.427], [5.611, 4.278, 13.977], [5.651, 0.641, 10.746], [0.011, 2.424, 9.705], [10.402, 6.494, 5.693], [4.205, 9.353, 23.407], [9.462, 9.348, 23.419], [5.352, 0.6, 23.841], [3.288, 9.351, 19.723], [4.355, 4.226, 19.777], [0.426, 2.348, 22.022], [9.857, 9.574, 18.051], [5.677, 5.852, 22.022], [5.348, 4.103, 23.836], [2.065, 9.574, 18.154], [4.201, 5.85, 23.406], [8.208, 2.348, 21.836], [5.934, 0.66, 18.406], [1.543, 0.6, 22.304], [7.12, 4.102, 20.234], [0.821, 9.286, 14.803], [9.658, 0.572, 20.084], [8.537, 5.867, 19.669], [0.428, 9.35, 22.024], [8.203, 5.852, 21.835], [1.85, 0.641, 20.199], [1.803, 4.114, 20.03], [2.542, 5.58, 17.788], [1.538, 7.599, 22.3], [5.922, 4.0, 18.528], [3.265, 2.331, 19.635], [9.597, 7.581, 19.738], [2.912, 0.605, 23.779], [0.593, 0.602, 18.623], [0.105, 7.594, 23.834], [3.055, 5.857, 19.771], [5.347, 7.6, 23.837], [4.772, 9.42, 18.151], [7.124, 0.584, 20.08], [8.166, 0.6, 23.797], [5.939, 7.631, 18.446], [4.202, 2.35, 23.409], [4.342, 0.591, 19.951], [2.951, 5.846, 21.817], [3.897, 2.289, 11.976], [1.539, 4.098, 22.302], [2.957, 9.361, 21.819], [7.33, 8.957, 14.69], [5.683, 9.353, 22.027], [8.546, 2.367, 19.756], [6.978, 5.853, 18.276], [2.908, 4.101, 23.775], [9.46, 2.346, 23.419], [0.423, 5.847, 22.018], [7.246, 2.503, 18.214], [8.162, 7.601, 23.792], [6.793, 4.101, 22.318], [0.105, 4.097, 23.836], [4.734, 2.267, 18.175], [2.955, 2.348, 21.818], [9.613, 4.141, 19.816], [2.909, 7.602, 23.769], [10.352, 0.378, 15.562], [8.56, 9.304, 19.748], [7.073, 7.64, 20.193], [9.457, 5.846, 23.418], [7.296, 9.156, 18.111], [8.162, 4.099, 23.792], [8.212, 9.358, 21.836], [0.532, 4.006, 18.232], [0.109, 0.597, 23.839], [1.859, 7.549, 20.048], [6.797, 0.601, 22.321], [1.96, 2.204, 18.019], [5.682, 2.35, 22.028], [6.792, 7.601, 22.319], [9.978, 5.763, 17.865], [3.732, 2.291, 14.95], [9.886, 8.016, 15.589], [8.389, 9.864, 16.182], [5.793, 2.491, 15.259], [2.387, 0.058, 15.282], [3.043, 5.344, 15.157], [4.557, 7.027, 16.904], [10.061, 4.427, 13.439], [9.796, 5.553, 15.246], [7.757, 5.38, 14.878], [0.591, 7.72, 17.854], [1.87, 8.015, 15.947], [3.519, 4.111, 13.451], [0.48, 3.882, 16.239], [3.511, 0.611, 13.425], [6.494, 0.693, 16.46], [4.39, 7.439, 19.72], [1.55, 2.121, 15.61], [3.689, 9.055, 16.242], [9.949, 2.245, 18.211]]}, "structure_after_r2SCAN": {"cell_angstrom": [10.5, 10.5, 29.0], "elements": "O O O Si O Si O Si O O O Si Si O Si O Si O O Si O O O Si Si O O O Si Si O Si O Si O Si O Si O Si O O Si O Si O O O O Si O O O O O O O O O O Si O Si O Si O O O O O Si O Hf Hf O Hf O O O O O O Hf O Hf Hf O Hf O Hf O O O O O Hf Hf Hf O O Hf O Hf O O O O Hf Hf O O O Hf O O O Hf O O Hf O O O Hf O O O O O O Hf O Hf O O O Hf O O Hf O O Hf O O O Y Y O O O O Y O Y O Lu O Y O O Lu Y O", "tags": "11101001101000111110100100000011100101010110010010110101001111001000111022211212212212111122111211121212112121212212112221222121211121221212122111111111111111111111", "positions_angstrom": [[2.557, 5.657, 9.773], [6.167, 3.295, 10.959], [3.649, 10.484, 9.139], [3.048, 6.274, 8.391], [6.415, 8.974, 12.239], [3.704, 4.766, 5.926], [3.866, 1.414, 7.436], [5.558, 1.986, 11.7], [1.744, 9.609, 12.818], [5.513, 8.206, 5.311], [5.941, 5.902, 9.86], [8.765, 9.824, 6.244], [5.03, 0.634, 8.253], [2.208, 0.648, 5.487], [3.93, 5.511, 16.472], [4.866, 9.307, 14.305], [5.656, 7.227, 8.957], [1.74, 4.731, 12.079], [9.002, 1.725, 9.558], [8.962, 6.721, 6.435], [5.119, 4.411, 16.754], [8.94, 5.704, 7.715], [10.147, 10.12, 5.399], [2.689, 5.853, 11.352], [7.987, 1.631, 8.23], [7.657, 6.452, 5.464], [0.04, 3.918, 8.872], [5.44, 9.821, 7.362], [5.764, 9.775, 5.754], [8.961, 4.293, 8.511], [3.933, 9.321, 11.535], [6.195, 8.495, 13.775], [1.194, 1.388, 9.162], [3.611, 1.467, 5.836], [2.461, 5.691, 5.323], [5.514, 9.475, 11.02], [8.666, 0.412, 7.434], [6.675, 5.477, 13.716], [1.766, 6.825, 7.57], [1.956, 10.448, 8.877], [6.324, 6.992, 7.508], [8.132, 4.514, 9.869], [0.654, 3.582, 12.551], [6.371, 1.542, 8.303], [6.106, 6.777, 5.903], [7.22, 5.417, 12.17], [8.414, 3.063, 7.581], [5.112, 5.533, 5.5], [2.089, 7.332, 11.69], [1.471, 6.856, 5.961], [6.02, 8.602, 9.76], [1.603, 9.428, 10.12], [4.819, 0.511, 5.159], [6.022, 1.494, 13.191], [8.879, 8.308, 6.84], [1.606, 2.623, 13.491], [3.632, 4.993, 7.546], [3.628, 3.132, 5.513], [4.097, 5.558, 11.993], [0.198, 2.723, 11.261], [2.323, 8.897, 11.458], [5.9, 6.905, 13.887], [1.202, 9.896, 5.906], [1.726, 8.403, 5.426], [6.8, 4.802, 10.74], [1.096, 9.805, 7.51], [4.09, 7.516, 8.589], [7.354, 10.024, 5.427], [5.68, 4.211, 13.925], [5.738, 0.589, 10.739], [0.02, 2.417, 9.681], [10.402, 6.494, 5.693], [4.494, 9.27, 23.307], [9.75, 9.265, 23.319], [5.64, 0.517, 23.741], [3.532, 9.26, 19.625], [4.609, 4.161, 19.675], [0.714, 2.265, 21.923], [10.073, 9.527, 17.95], [5.966, 5.769, 21.922], [5.636, 4.02, 23.736], [2.285, 9.469, 18.073], [4.49, 5.766, 23.307], [8.496, 2.265, 21.736], [6.165, 0.577, 18.317], [1.832, 0.517, 22.205], [7.377, 4.02, 20.13], [0.987, 9.209, 14.723], [9.92, 0.489, 20.014], [8.784, 5.791, 19.551], [0.717, 9.267, 21.924], [8.492, 5.768, 21.736], [2.115, 0.564, 20.102], [2.059, 4.027, 19.953], [2.725, 5.467, 17.716], [1.826, 7.516, 22.201], [6.164, 3.922, 18.431], [3.505, 2.26, 19.525], [9.843, 7.511, 19.629], [3.2, 0.522, 23.68], [0.827, 0.518, 18.549], [0.394, 7.511, 23.734], [3.3, 5.785, 19.678], [5.636, 7.517, 23.738], [4.996, 9.327, 18.066], [7.383, 0.499, 19.987], [8.454, 0.517, 23.698], [6.172, 7.549, 18.338], [4.491, 2.266, 23.309], [4.591, 0.513, 19.841], [3.239, 5.763, 21.718], [3.969, 2.22, 11.945], [1.828, 4.015, 22.202], [3.245, 9.278, 21.719], [7.494, 8.846, 14.611], [5.972, 9.27, 21.928], [8.794, 2.287, 19.655], [7.201, 5.768, 18.173], [3.197, 4.018, 23.675], [9.748, 2.262, 23.319], [0.711, 5.764, 21.919], [7.477, 2.408, 18.13], [8.451, 7.518, 23.692], [7.082, 4.018, 22.218], [0.393, 4.014, 23.737], [4.966, 2.192, 18.075], [3.244, 2.265, 21.718], [9.865, 4.064, 19.72], [3.197, 7.519, 23.67], [10.503, 0.312, 15.446], [8.801, 9.23, 19.639], [7.325, 7.567, 20.082], [9.746, 5.763, 23.318], [7.515, 9.089, 18.007], [8.45, 4.016, 23.692], [8.5, 9.275, 21.737], [0.768, 3.937, 18.14], [0.398, 0.514, 23.739], [2.121, 7.471, 19.977], [7.086, 0.518, 22.222], [2.182, 2.132, 17.925], [5.97, 2.267, 21.928], [7.081, 7.518, 22.219], [10.163, 5.685, 17.783], [3.809, 2.214, 14.898], [10.053, 7.95, 15.57], [8.558, 9.807, 16.069], [5.871, 2.444, 15.223], [2.531, -0.037, 15.231], [3.194, 5.274, 15.101], [4.733, 6.933, 16.848], [10.078, 4.347, 13.429], [9.865, 5.483, 15.212], [7.821, 5.336, 14.85], [0.77, 7.648, 17.711], [2.049, 7.925, 15.842], [3.571, 4.024, 13.386], [0.621, 3.807, 16.167], [3.671, 0.523, 13.38], [6.668, 0.631, 16.362], [4.646, 7.341, 19.628], [1.636, 2.017, 15.514], [3.85, 8.969, 16.188], [10.184, 2.157, 18.125]]}, "run_times": ["melt and quench of 2 cells with the learned potential PET-MAD, 64 runs (164 atoms): 2,551 to 5,134 s each on 4 vCPUs (AMD EPYC, Intel Xeon).", "r²SCAN relaxation, 128 runs (164 atoms): 140 to 786 s each on 16 vCPUs (AMD EPYC, Intel Xeon).", "HSE06 single point, 4 runs (164 atoms): 558 to 772 s each on 16 vCPUs (AMD EPYC)."]}